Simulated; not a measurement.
{"formula": "SrYAl4", "space_group": "F-43m", "property": "plasma frequency and Fermi velocity", "method": {"name": "r²SCAN", "program": "The DFT code and BoltzTraP2 26.3.1", "known_error": "In our tests on 28 metals, its plasma frequencies missed the measured ones by 13% in the median and were mostly too high, most of all in the magnets Fe and FeSn, at 1.7 and 2.6 times the measured."}, "notes": ["BoltzTraP2 interpolated the bands from 72 irreducible k-points. The sums over the Fermi surface are at 300 K, without spin–orbit coupling. The plasma frequency is Drude's, unscreened. All electrons are taken to have one mean free path λ, which isn't calculated. Correlations that make electrons heavier are left out."], "structure": {"cell": {"a": 8.042}, "sites": [["Sr", "4a", 0, 0, 0], ["Y", "4c", 0.25, 0.25, 0.25], ["Al", "16e", 0.6245, 0.6245, 0.6245]], "relaxed_in": "r²SCAN", "starting_structure": "a calculated one from the Alexandria database"}, "values": {"plasma_frequency_eV": 4.18, "rms_fermi_velocity_1e5_m_per_s": 5.7, "resistivity_times_mean_free_path_1e-16_ohm_m2": 17.2}, "ground_state": {"method": "r²SCAN", "program": "dft", "energy_above_hull_meV_per_atom": 52, "magnetic_order": "none"}, "notes_on_the_results": {"notes": ["On their own k-mesh, these sums have 0.45 states per eV and atom at the Fermi level."]}, "run_times": {"this_property": ["r²SCAN single point with band energies, 2 runs (6 atoms, 7×7×7 k-mesh): 8 s (bands at 29 k-points) and 10 s (bands at 72 k-points) on 4 vCPUs (AMD EPYC).", "r²SCAN single point with band energies (6 atoms, 7×7×7 k-mesh, bands at 320 k-points): 8 s on 16 vCPUs (AMD EPYC).", "BoltzTraP2, band interpolation and Boltzmann transport, 2 runs (6 atoms, 4 bands): 8 s (29 irreducible k-points) and 8 s (72 irreducible k-points) on 4 vCPUs (AMD EPYC).", "Together these used 4.4 vCPU-minutes."]}}